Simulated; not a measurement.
{"material": "PdSn with Ni on 6 of 12 Pd sites", "family": "alloyed compounds of solder joints and wire bonds", "design": {"compound": "PdSn", "pad_additive": "Ni", "pad_percent": 50, "solder_additive": "none", "solder_percent": 40}, "formula": "PdNiSn2", "started_from": "a measured structure of the plain compound (Wyckoff, Crystal Structures, volume 1, 1963; Crystallography Open Database 9008938)", "space_group_of_that_start": "Pnma", "method": "r²SCAN, at 0 K, with the cell and atoms relaxed and without spin–orbit coupling", "check_against_measurements": {"summary": "For plain compounds the change of volume passed its check against diffraction, where differences between two missed by 1.6 percentage points (root mean square, 106 crystals), or 2.1 for those of Fe and Co (19). So did an additive's effect on it in alloys without Fe or Co, missing by 0.8 in 10 series. The heat was compared with calorimetry on 52 crystals, and on 11 additions, whose effects it missed by 3.7 kJ for each mole of atoms, against a bar of 2.5, and the energy above rivals is unchecked.", "properties": {"change of volume": {"bar": "missed, with an error in an additive's effect of 1.01 percentage points in alloys with Fe or Co, the only ones that missed, against a bar of 1 and 1.7 for predicting no change", "least_change_taken_as_resolved": "2.2 percentage points"}, "heat of reaction": {"bar": "missed, with an error in a change of 11 kJ for each mole of atoms, against a bar of 8 and 27 for predicting no change", "least_change_taken_as_resolved": "11.1 kJ/mol of atoms"}}}, "warnings": "The compound is in the lowest of the ordered structures that were tried, which isn't always the one that is known, and it may form only when hot or under pressure. Most measured compounds of Cu, Ni, Fe and Co give out more heat than is calculated, so a positive heat needn't mean that one doesn't form. The rivals are the elements and a list of binary compounds, calculated in the same way, with no solid solutions or ternary compounds. Phonons aren't tested.", "volume_change_on_forming_from_the_solid_elements_percent": -9.85, "heat_of_formation_kJ_per_mole_of_atoms": -36.37, "energy_above_its_rivals_kJ_per_mole_of_atoms": 4.53, "rivals_lowest_mixture_by_shares_of_the_atoms": {"NiSn": 0.5, "PdSn": 0.5}, "largest_move_of_an_atom_on_relaxing_angstrom": 0.23, "largest_strain_of_the_cells_shape_percent": 3.2, "passes_the_test_of_stability": true, "test_of_stability": "On relaxing, no atom moves by over 0.6 Å and the cell's shape strains by at most 12%. The crystal also lies at most 5 kJ for each mole of atoms above its rivals, or, if the compound without additives already lies above its own rivals, at most 5 kJ more than that.", "volume_cubic_angstrom_per_atom": 18.158, "density_g_per_cm3": 9.203, "structure_before_relaxing": {"cell_angstrom": [[7.2251, 0.0, 0.0], [2.059, 7.0931, 0.0], [3.107, 2.5942, 8.6887]], "symbols": ["Ni", "Ni", "Ni", "Pd", "Sn", "Sn", "Sn", "Sn", "Pd", "Ni", "Ni", "Pd", "Sn", "Sn", "Sn", "Sn", "Pd", "Ni", "Pd", "Pd", "Sn", "Sn", "Sn", "Sn"], "fractional_positions": [[0.85133, 0.04033, 0.14167], [0.81533, 0.62633, 0.19167], [0.194, 0.369, 0.313], [0.47267, 0.29767, 0.02033], [0.59867, 0.37067, 0.21933], [0.068, 0.296, 0.114], [0.508, 0.916, 0.174], [0.15867, 0.75067, 0.15933], [0.518, 0.707, 0.475], [0.482, 0.293, 0.525], [0.86067, 0.03567, 0.64633], [0.13933, 0.96433, 0.35367], [0.26533, 0.03733, 0.55267], [0.73467, 0.96267, 0.44733], [0.17467, 0.58267, 0.50733], [0.82533, 0.41733, 0.49267], [0.18467, 0.37367, 0.80833], [0.14867, 0.95967, 0.85833], [0.52733, 0.70233, 0.97967], [0.806, 0.631, 0.687], [0.932, 0.704, 0.886], [0.40133, 0.62933, 0.78067], [0.84133, 0.24933, 0.84067], [0.492, 0.084, 0.826]]}, "structure_after_relaxing": {"cell_angstrom": [[7.0371, 0.0712, -0.1277], [2.0753, 7.1702, 0.0123], [2.8983, 2.7055, 8.6282]], "symbols": ["Ni", "Ni", "Ni", "Pd", "Sn", "Sn", "Sn", "Sn", "Pd", "Ni", "Ni", "Pd", "Sn", "Sn", "Sn", "Sn", "Pd", "Ni", "Pd", "Pd", "Sn", "Sn", "Sn", "Sn"], "fractional_positions": [[0.84366, 0.05708, 0.15085], [0.82069, 0.60804, 0.18717], [0.18683, 0.38634, 0.31154], [0.47292, 0.29112, 0.0184], [0.58402, 0.37364, 0.2267], [0.06667, 0.29703, 0.12051], [0.53477, 0.90962, 0.17839], [0.12993, 0.7583, 0.15007], [0.51681, 0.71137, 0.47865], [0.49105, 0.27875, 0.52202], [0.85823, 0.04677, 0.65489], [0.14858, 0.9574, 0.34703], [0.24774, 0.05989, 0.55085], [0.74432, 0.96539, 0.45473], [0.18957, 0.56859, 0.50211], [0.82303, 0.40755, 0.48164], [0.18015, 0.38049, 0.80876], [0.16003, 0.94928, 0.85063], [0.51985, 0.70921, 0.99145], [0.81151, 0.61816, 0.68325], [0.92333, 0.72094, 0.8835], [0.4032, 0.63212, 0.78418], [0.85355, 0.22932, 0.85115], [0.48959, 0.08359, 0.81155]]}, "additives_sites": "One ordered arrangement, the lowest that the learned potential PET-MAD found on relaxing candidates. It also gave the starting volume.", "unused_percentage": "Where the design's additive is \"none\", nothing is added, and the percentage beside it has no effect.", "run_times": ["search of arrangements with the learned potential PET-MAD (24 atoms): 95 s on 16 vCPUs (AMD EPYC).", "r²SCAN relaxation of the cell (24 atoms): 2,678 s on 16 vCPUs (Intel Xeon).", "r²SCAN relaxation of the cell (24 atoms): 477 s on 60 vCPUs (AMD EPYC).", "r²SCAN bands in the DFT code (24 atoms): 107 s on 60 vCPUs (AMD EPYC)."]}